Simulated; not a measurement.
{"series": "Ions by the loss of X from TiHX, in the gas", "what_changes": "the ligand X", "about": "These values are gathered from the members' own records, and the series may have further members that aren't given here. A pair of members is compared in the methods that have both. The methods disagree on it if two put it in opposite orders, each by more than any stated margin, and it's otherwise too close to tell if one is within that margin. Signs are counted likewise. A percentage is null where the mean size is within the margin. Agreement between methods doesn't show that they're right.", "quantities": [{"quantity": "the threshold at 0 K of dissociative attachment, with the electron on what is lost, in eV", "methods_and_checks": ["A threshold is the least energy that an electron has to bring for the parts at rest, with no barrier or resonance calculated, and a negative one means that the step gives out energy. Single points in PySCF, in a triple-zeta basis with diffuse functions (quadruple zeta for CCSD(T)), on ωB97X-D3(BJ) structures, with a shared spin–orbit shift and, unless the value is vertical, zero-point energy. A member may never have been made. Each ion has the lowest form that any start reached. Other isomers weren't searched for, and may lie lower. Thresholds of attachment aren't checked against measurements."], "members": [{"member": "e⁻ + TiCpH → TiH + Cp⁻ (X = Cp)", "ωB97M-V": 2.59, "PBE0-D3(BJ)": 2.53, "r²SCAN-D4": 2.47, "B2GP-PLYP-D3(BJ)": 2.66, "CCSD(T)": 2.88}, {"member": "e⁻ + TiH2 → TiH + H⁻ (X = H)", "ωB97M-V": 1.99, "PBE0-D3(BJ)": 1.96, "r²SCAN-D4": 1.91, "B2GP-PLYP-D3(BJ)": 2.14, "CCSD(T)": 2.07}, {"member": "e⁻ + TiHF → TiH + F⁻ (X = F)", "ωB97M-V": 2.99, "PBE0-D3(BJ)": 2.94, "r²SCAN-D4": 3.04, "B2GP-PLYP-D3(BJ)": 3.0, "CCSD(T)": 3.14}, {"member": "e⁻ + TiHCl → TiH + Cl⁻ (X = Cl)", "ωB97M-V": 1.32, "PBE0-D3(BJ)": 1.27, "r²SCAN-D4": 1.28, "B2GP-PLYP-D3(BJ)": 1.41, "CCSD(T)": 1.48}], "agreement": {"margin": 0.05, "all methods": {"on_each_member's_sign": {"agree": 4, "disagree": 0}, "on_each_pair's_order": {"agree": 6, "disagree": 0}}, "PBE0-D3(BJ) against ωB97M-V": {"on_each_member's_sign": {"agree": 4, "disagree": 0}, "on_each_pair's_order": {"agree": 6, "disagree": 0}, "mean_difference": -0.0475, "mean_absolute_difference_as_percent_of_the_mean_size": 2.1, "mean_absolute_difference_in_changes_between_members_as_percent_of_their_mean_size": 1.6}, "r²SCAN-D4 against ωB97M-V": {"on_each_member's_sign": {"agree": 4, "disagree": 0}, "on_each_pair's_order": {"agree": 6, "disagree": 0}, "mean_difference": -0.0475, "mean_absolute_difference_as_percent_of_the_mean_size": 3.3, "mean_absolute_difference_in_changes_between_members_as_percent_of_their_mean_size": 9.8}, "B2GP-PLYP-D3(BJ) against ωB97M-V": {"on_each_member's_sign": {"agree": 4, "disagree": 0}, "on_each_pair's_order": {"agree": 6, "disagree": 0}, "mean_difference": 0.08, "mean_absolute_difference_as_percent_of_the_mean_size": 3.6, "mean_absolute_difference_in_changes_between_members_as_percent_of_their_mean_size": 7.8}, "CCSD(T) against ωB97M-V": {"on_each_member's_sign": {"agree": 4, "disagree": 0}, "on_each_pair's_order": {"agree": 6, "disagree": 0}, "mean_difference": 0.17, "mean_absolute_difference_as_percent_of_the_mean_size": 7.6, "mean_absolute_difference_in_changes_between_members_as_percent_of_their_mean_size": 11.4}}}, {"quantity": "the threshold at 0 K of dissociative ionisation, in eV", "methods_and_checks": ["A threshold is the least energy that an electron has to bring for the parts at rest, with no barrier or resonance calculated, and a negative one means that the step gives out energy. Single points in PySCF, in a triple-zeta basis with diffuse functions (quadruple zeta for CCSD(T)), on ωB97X-D3(BJ) structures, with a shared spin–orbit shift and, unless the value is vertical, zero-point energy. A member may never have been made. Each ion has the lowest form that any start reached. Other isomers weren't searched for, and may lie lower. The check that follows covers only the members that are marked as within it. On 16 measured thresholds of dissociative ionisation (of halomethanes, three hydrides and three carbonyls), ωB97M-V is off by a mean of 0.25 eV (2.1%), which passes the limit of 3% that was set beforehand, as do its trends."], "members": [{"member": "e⁻ + TiCpH → TiH⁺ + Cp + 2 e⁻ (X = Cp)", "note": "ωB97M-V is 0.39 eV from CCSD(T) for this value, so the main value is unsure.", "ωB97M-V": 10.87, "PBE0-D3(BJ)": 10.96, "r²SCAN-D4": 11.01, "B2GP-PLYP-D3(BJ)": 11.02, "CCSD(T)": 11.26}, {"member": "e⁻ + TiH2 → TiH⁺ + H + 2 e⁻ (X = H)", "ωB97M-V": 9.25, "PBE0-D3(BJ)": 9.24, "r²SCAN-D4": 9.44, "B2GP-PLYP-D3(BJ)": 9.18, "CCSD(T)": 9.35}, {"member": "e⁻ + TiHF → TiH⁺ + F + 2 e⁻ (X = F)", "ωB97M-V": 12.82, "PBE0-D3(BJ)": 12.86, "r²SCAN-D4": 13.17, "B2GP-PLYP-D3(BJ)": 12.88, "CCSD(T)": 13.05}, {"member": "e⁻ + TiHCl → TiH⁺ + Cl + 2 e⁻ (X = Cl)", "ωB97M-V": 11.4, "PBE0-D3(BJ)": 11.49, "r²SCAN-D4": 11.7, "B2GP-PLYP-D3(BJ)": 11.45, "CCSD(T)": 11.57}], "agreement": {"margin": 0.05, "all methods": {"on_each_member's_sign": {"agree": 4, "disagree": 0}, "on_each_pair's_order": {"agree": 6, "disagree": 0}}, "PBE0-D3(BJ) against ωB97M-V": {"on_each_member's_sign": {"agree": 4, "disagree": 0}, "on_each_pair's_order": {"agree": 6, "disagree": 0}, "mean_difference": 0.0525, "mean_absolute_difference_as_percent_of_the_mean_size": 0.5, "mean_absolute_difference_in_changes_between_members_as_percent_of_their_mean_size": 3.1}, "r²SCAN-D4 against ωB97M-V": {"on_each_member's_sign": {"agree": 4, "disagree": 0}, "on_each_pair's_order": {"agree": 6, "disagree": 0}, "mean_difference": 0.245, "mean_absolute_difference_as_percent_of_the_mean_size": 2.2, "mean_absolute_difference_in_changes_between_members_as_percent_of_their_mean_size": 6.6}, "B2GP-PLYP-D3(BJ) against ωB97M-V": {"on_each_member's_sign": {"agree": 4, "disagree": 0}, "on_each_pair's_order": {"agree": 6, "disagree": 0}, "mean_difference": 0.0475, "mean_absolute_difference_as_percent_of_the_mean_size": 0.7, "mean_absolute_difference_in_changes_between_members_as_percent_of_their_mean_size": 6.0}, "CCSD(T) against ωB97M-V": {"on_each_member's_sign": {"agree": 4, "disagree": 0}, "on_each_pair's_order": {"agree": 6, "disagree": 0}, "mean_difference": 0.223, "mean_absolute_difference_as_percent_of_the_mean_size": 2.0, "mean_absolute_difference_in_changes_between_members_as_percent_of_their_mean_size": 8.3}}}, {"quantity": "the threshold at 0 K of dissociative attachment, with the electron on what remains, in eV", "methods_and_checks": ["A threshold is the least energy that an electron has to bring for the parts at rest, with no barrier or resonance calculated, and a negative one means that the step gives out energy. Single points in PySCF, in a triple-zeta basis with diffuse functions (quadruple zeta for CCSD(T)), on ωB97X-D3(BJ) structures, with a shared spin–orbit shift and, unless the value is vertical, zero-point energy. A member may never have been made. Each ion has the lowest form that any start reached. Other isomers weren't searched for, and may lie lower. Thresholds of attachment aren't checked against measurements."], "members": [{"member": "e⁻ + TiCpH → TiH⁻ + Cp (X = Cp)", "ωB97M-V": 3.7, "PBE0-D3(BJ)": 3.7, "r²SCAN-D4": 3.62, "B2GP-PLYP-D3(BJ)": 3.87, "CCSD(T)": 3.86}, {"member": "e⁻ + TiH2 → TiH⁻ + H (X = H)", "ωB97M-V": 2.07, "PBE0-D3(BJ)": 1.98, "r²SCAN-D4": 2.05, "B2GP-PLYP-D3(BJ)": 2.02, "CCSD(T)": 1.96}, {"member": "e⁻ + TiHF → TiH⁻ + F (X = F)", "ωB97M-V": 5.65, "PBE0-D3(BJ)": 5.6, "r²SCAN-D4": 5.78, "B2GP-PLYP-D3(BJ)": 5.72, "CCSD(T)": 5.66}, {"member": "e⁻ + TiHCl → TiH⁻ + Cl (X = Cl)", "ωB97M-V": 4.23, "PBE0-D3(BJ)": 4.23, "r²SCAN-D4": 4.3, "B2GP-PLYP-D3(BJ)": 4.29, "CCSD(T)": 4.18}], "agreement": {"margin": 0.05, "all methods": {"on_each_member's_sign": {"agree": 4, "disagree": 0}, "on_each_pair's_order": {"agree": 6, "disagree": 0}}, "PBE0-D3(BJ) against ωB97M-V": {"on_each_member's_sign": {"agree": 4, "disagree": 0}, "on_each_pair's_order": {"agree": 6, "disagree": 0}, "mean_difference": -0.035, "mean_absolute_difference_as_percent_of_the_mean_size": 0.9, "mean_absolute_difference_in_changes_between_members_as_percent_of_their_mean_size": 2.8}, "r²SCAN-D4 against ωB97M-V": {"on_each_member's_sign": {"agree": 4, "disagree": 0}, "on_each_pair's_order": {"agree": 6, "disagree": 0}, "mean_difference": 0.025, "mean_absolute_difference_as_percent_of_the_mean_size": 1.9, "mean_absolute_difference_in_changes_between_members_as_percent_of_their_mean_size": 6.4}, "B2GP-PLYP-D3(BJ) against ωB97M-V": {"on_each_member's_sign": {"agree": 4, "disagree": 0}, "on_each_pair's_order": {"agree": 6, "disagree": 0}, "mean_difference": 0.0625, "mean_absolute_difference_as_percent_of_the_mean_size": 2.2, "mean_absolute_difference_in_changes_between_members_as_percent_of_their_mean_size": 5.9}, "CCSD(T) against ωB97M-V": {"on_each_member's_sign": {"agree": 4, "disagree": 0}, "on_each_pair's_order": {"agree": 6, "disagree": 0}, "mean_difference": 0.0025, "mean_absolute_difference_as_percent_of_the_mean_size": 2.1, "mean_absolute_difference_in_changes_between_members_as_percent_of_their_mean_size": 7.7}}}]}